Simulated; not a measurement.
{"material": "amorphous Ga₂₆Te₃₈Se₃₆", "family": "infrared chalcogenide glasses", "design": {"base": "Te", "second": "Ga", "second_percent": 26, "third": "Se", "third_percent": 36, "fourth": null, "fourth_percent": 0}, "nominal_atomic_percent": {"Ga": 26.0, "Se": 36.0, "Te": 38.0}, "method": "One cell of this glass, which learned potentials quenched from the melt and DFT then relaxed. One cell's values scatter about the glass's. The melts were cooled under a load, which was chosen to bring six trial glasses near their measured densities. So fast a quench leaves more disorder than a real glass has, and the composition may really crystallise or unmix. VASP then calculated the cells in r²SCAN+rVV10 at one k-point, without spin. A cell counts as relaxed if no force is over 0.15 eV/Å. A learned potential proposes how the ions follow a strain or a field, and directions in which it slides are pinned. That can leave one cell's modulus a fifth too high. The moduli are Voigt's averages, an upper bound. Neighbours are counted within 0.4 Å of the sum of their covalent radii but not across four-membered rings, and their means are over the atoms. The mean bond length averages each kind of bond's median. The formation energy is from the elements' crystals and molecules, whose runs had their own cutoff and k-meshes, with no correction. The electrons' responses are plain r²SCAN's. The spectrum is of independent electrons on a finer mesh, with the empty bands raised by HSE06's shift. Tauc's line is fitted where α is 100,000 to 400,000 per cm. The index is at 1550 nm, from that spectrum alone. The index leaves out the defects' absorption, below the Tauc gap or under 0.25 eV in r²SCAN. A nearly gapless cell's index can be a fifth from the others'.", "check_against_measurements": {"summary": "Against measurements on chalcogenide films and glasses, this method's mean error, and its root-mean-square error in a change, were: density 3% low and 4% (32 cases, and 1 with no value); Young's modulus 14% low and 20% (32 cases); index 7% high and 11% (18 cases); dielectric constant κ 4% high and 24% (8 cases, and 2 with no value); Tauc gap 22% low and 29% (27 cases). Over amorphous materials of all sorts, they were 1% high and 2% for 50 bond lengths, and 1% high and 13% for 53 coordination numbers. Between like materials the Tauc gap did no better than predicting no change. There were too few cases to judge dielectric constant κ. No formation energy or thermal conductivity was compared.", "properties": {"density": {"bar": "met", "least_change_taken_as_resolved": "10%"}, "Young's modulus": {"bar": "missed, with an error in a change of 20%, against a bar of 13% and 44% for predicting no change", "least_change_taken_as_resolved": "22%"}, "refractive index": {"bar": "missed, with an error in a change of 11%, against a bar of 3.5% and 22% for predicting no change", "least_change_taken_as_resolved": "13%"}, "mean bond length": {"bar": "missed, with an error in a change of 2.7% among films, against a bar of 2% and 22% for predicting no change", "least_change_taken_as_resolved": "4%"}, "mean coordination number": {"bar": "missed, with an error in a change of 13% (15% among films), against a bar of 10% and 69% for predicting no change", "least_change_taken_as_resolved": "17%"}}, "failed": {"Tauc gap, between like materials": "an error in a change of 29%, against a bar of 9% and 24% for predicting no change"}}, "atoms_in_the_cell": {"Ga": 26, "Se": 36, "Te": 38}, "density_g_per_cm3": 5.094, "youngs_modulus_gpa": 22.171, "mean_coordination": 2.84, "mean_bond_length_angstrom": 2.556, "formation_energy_ev_per_atom": -0.321, "refractive_index": 3.245, "tauc_gap_ev": 1.014, "bulk_modulus_gpa": 19.194, "shear_modulus_gpa": 8.478, "hse06_gap_between_levels_at_gamma_ev": 0.392, "failures": ["It gave no response to a field. Its gap in r²SCAN is under 0.25 eV, which is too narrow for a finite field."], "structure_from_the_learned_potential": {"cubic_cell_side_angstrom": 14.525, "positions_angstrom": {"Ga": [[8.064, 0.279, 11.222], [2.833, 8.037, 10.346], [5.112, 3.545, 6.231], [9.782, 8.429, 2.39], [3.11, 5.065, 12.24], [3.928, 6.988, 1.107], [11.129, 8.989, 9.828], [12.283, 5.911, 7.962], [12.495, 12.389, 7.705], [9.307, 13.006, 14.296], [8.769, 4.752, 13.778], [10.81, 5.447, 4.704], [2.157, 13.339, 2.423], [1.819, 9.419, 2.591], [9.843, 5.52, 10.569], [7.734, 1.319, 14.298], [0.206, 11.489, 5.132], [10.697, 7.867, 13.127], [3.154, 6.191, 4.071], [2.302, 2.075, 0.027], [11.572, 9.221, 5.942], [11.19, 5.686, 1.661], [4.99, 3.821, 14.481], [4.866, 8.825, 3.52], [0.032, 9.237, 8.12], [5.789, 0.943, 8.474]], "Se": [[3.535, 3.255, 1.773], [4.404, 12.679, 2.971], [11.539, 14.293, 8.855], [3.779, 2.74, 12.646], [10.825, 10.561, 7.843], [13.181, 7.679, 9.418], [10.973, 4.151, 8.892], [11.632, 7.962, 0.853], [3.009, 4.575, 5.711], [2.422, 11.791, 6.004], [2.333, 14.108, 0.095], [0.526, 11.505, 2.643], [5.383, 6.468, 3.04], [7.224, 3.48, 0.785], [8.082, 4.244, 11.6], [7.78, 14.012, 1.426], [6.169, 0.545, 12.646], [7.972, 1.556, 9.23], [4.135, 2.551, 8.196], [12.771, 5.264, 3.403], [3.897, 9.422, 1.316], [13.993, 9.181, 5.725], [11.671, 6.041, 12.016], [10.78, 3.91, 0.208], [0.235, 7.964, 1.695], [11.539, 9.861, 12.043], [0.756, 5.222, 12.633], [2.734, 8.574, 4.713], [10.666, 7.036, 6.509], [14.079, 11.384, 9.224], [2.308, 8.723, 8.15], [13.102, 13.125, 5.548], [8.3, 7.314, 13.526], [9.151, 6.167, 3.057], [3.739, 5.844, 10.105], [4.885, 6.138, 13.638]], "Te": [[13.806, 2.379, 6.45], [7.466, 9.098, 6.7], [5.286, 9.424, 10.615], [1.659, 5.817, 1.819], [9.937, 3.228, 5.815], [13.227, 12.924, 13.773], [14.306, 2.627, 14.2], [5.449, 11.364, 8.455], [11.21, 12.633, 10.82], [11.351, 11.889, 0.97], [1.968, 11.097, 12.724], [8.982, 14.276, 6.741], [6.591, 10.475, 4.353], [8.845, 7.799, 9.685], [7.677, 8.975, 0.937], [4.799, 11.104, 12.732], [4.739, 13.567, 10.019], [9.896, 13.923, 4.199], [7.156, 5.111, 6.616], [5.13, 13.732, 0.684], [2.288, 14.258, 6.633], [10.382, 10.343, 3.984], [14.314, 2.368, 3.735], [14.446, 5.024, 6.829], [1.832, 12.986, 9.501], [0.586, 4.452, 10.088], [2.224, 0.946, 3.975], [8.09, 11.08, 12.905], [13.307, 0.453, 1.124], [9.974, 0.767, 13.012], [1.438, 8.41, 12.513], [13.401, 2.322, 10.056], [8.473, 12.287, 10.367], [10.24, 2.03, 3.347], [0.688, 0.371, 11.209], [5.477, 7.289, 7.121], [6.17, 14.22, 6.083], [5.955, 1.814, 4.4]]}}, "structure_relaxed_by_dft": {"cubic_cell_side_angstrom": 14.578, "positions_angstrom": {"Ga": [[8.194, 0.331, 11.247], [2.927, 7.967, 10.448], [5.126, 3.53, 6.375], [9.723, 8.526, 2.45], [3.151, 5.029, 12.24], [3.802, 6.997, 1.119], [11.199, 8.994, 9.832], [12.343, 5.899, 7.945], [12.662, 12.298, 7.807], [9.322, 13.234, 14.426], [8.36, 5.123, 13.574], [10.867, 5.443, 4.603], [2.149, 13.344, 2.454], [1.719, 9.401, 2.631], [9.769, 5.484, 10.48], [7.765, 1.487, 14.258], [0.238, 11.415, 5.188], [10.521, 8.075, 13.183], [3.218, 6.224, 4.184], [2.285, 2.086, 0.178], [11.682, 9.197, 6.049], [11.158, 5.901, 1.52], [4.951, 3.891, 0.036], [4.797, 8.891, 3.391], [0.131, 9.199, 8.252], [5.905, 0.859, 8.48]], "Se": [[3.582, 3.278, 1.885], [4.46, 12.841, 2.92], [11.734, 14.306, 8.765], [3.751, 2.719, 12.822], [10.9, 10.563, 7.927], [13.201, 7.605, 9.475], [11.085, 4.153, 8.969], [11.556, 8.183, 0.827], [3.066, 4.661, 5.887], [2.428, 11.785, 6.079], [2.3, 14.183, 0.145], [0.502, 11.511, 2.694], [5.368, 6.535, 3.025], [7.288, 3.674, 0.705], [8.037, 4.18, 11.453], [7.739, 14.299, 1.419], [6.252, 0.712, 12.572], [8.115, 1.522, 9.168], [4.189, 2.416, 8.3], [12.68, 5.052, 3.115], [3.725, 9.434, 1.244], [14.095, 9.093, 5.855], [11.563, 5.949, 12.353], [10.762, 4.518, 14.088], [0.092, 7.869, 1.962], [11.603, 9.847, 12.032], [0.783, 5.262, 12.511], [2.792, 8.648, 4.741], [10.725, 7.007, 6.46], [14.241, 11.317, 9.348], [2.363, 8.539, 8.222], [13.153, 13.006, 5.613], [8.181, 7.56, 13.534], [9.16, 6.169, 2.978], [3.945, 5.814, 10.176], [4.823, 6.178, 13.723]], "Te": [[13.77, 2.329, 6.52], [7.611, 9.128, 6.245], [5.33, 9.438, 10.751], [1.616, 5.792, 1.991], [10.092, 3.206, 5.851], [13.241, 12.866, 13.829], [14.333, 2.627, 14.337], [5.443, 11.32, 8.55], [11.475, 13.075, 11.01], [11.329, 12.0, 1.018], [1.972, 11.056, 12.788], [9.139, 14.325, 6.8], [6.714, 10.535, 3.904], [8.928, 7.788, 9.668], [7.54, 9.293, 1.277], [4.783, 11.13, 12.842], [4.939, 13.524, 10.115], [9.913, 13.877, 4.161], [7.169, 5.056, 7.074], [5.101, 13.878, 0.603], [2.133, 14.2, 6.844], [10.551, 10.36, 4.061], [14.227, 2.189, 3.733], [14.375, 5.011, 6.601], [2.034, 12.96, 9.57], [0.743, 4.378, 10.041], [2.081, 0.848, 4.04], [8.145, 11.316, 13.004], [13.261, 0.441, 1.119], [10.058, 0.89, 13.082], [1.435, 8.357, 12.563], [13.701, 2.179, 10.108], [8.703, 12.371, 10.515], [10.066, 1.983, 3.419], [0.812, 0.257, 11.298], [5.657, 7.373, 7.008], [6.366, 14.278, 6.055], [5.885, 1.849, 4.454]]}}, "run_times": ["melt and quench on a learned NEP in LAMMPS, and an anneal on PET-MAD-S 1.6, 6 runs (100 atoms): 704 to 788 s each on 4 vCPUs (Intel Xeon).", "r²SCAN+rVV10 relaxation in VASP, 6 runs (100 atoms): 696 to 1,916 s each on 16 vCPUs (AMD EPYC).", "a step, with no result, 4 runs: 117 to 177 s each on 16 vCPUs (AMD EPYC).", "r²SCAN+rVV10 elastic constants in VASP, 6 runs (100 atoms): 931 to 1,435 s each on 16 vCPUs (AMD EPYC, Intel Xeon).", "HSE06 levels in VASP, 4 runs (100 atoms): 170 to 268 s each on 16 vCPUs (AMD EPYC).", "r²SCAN optical spectrum in VASP, 4 runs (100 atoms): 642 to 1,372 s each on 16 vCPUs (AMD EPYC, Intel Xeon)."]}